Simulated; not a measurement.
{"formula": "ZrTiGa", "space_group": "P4/nmm", "property": "optical response and colour of a metal", "method": {"name": "r²SCAN", "program": "dft", "known_error": "In our tests on 21 metals, its reflectance near 633 nm missed the measured one by 4 percentage points in the median, but by 19 to 28 in copper, TiN and AuAl₂, and in an earlier test by 38 in VN."}, "notes": ["The spectrum is that of independent particles, without local fields or spin–orbit coupling. The free electrons' damping isn't calculated, but taken as 0.1 eV. The transitions between bands are smeared by 0.1 eV, and their lifetimes, which would smooth peaks and dips, are left out.", "A reflectance is a flat surface's at normal incidence, and the colour is that of its mirror reflection in daylight. They and ε are means over polarisations. The film is free-standing and has that mean ε, and the sunlight is AM1.5G. The sphere is far smaller than the wavelength, and a value for a range is a mean over photon energy. The dip is the lowest clear local minimum from 390 to 750 nm, and its place is only rough.", "These are the figures of the magnetic order that is given, and can change much with that order. The plasma energy and colour can be far off if the moments are false.", "The lowest plasmon is taken as the first energy at which ε₁ rises through zero with an ε₂ under 2, or under 5 if that zero is sharp. The strongest peak of energy loss can lie far higher. Over 8 eV ε₁ often grazes zero, so the plasmon can be many eV wide, and another zero could have counted. Its energy hasn't been tested against measurement.", "The remaining notes are on the crystal's structure and ground state.", "r²SCAN can give a metal moments that are too large, or that the real one lacks, and can choose the wrong order."], "caution": "The crystal's structure or ground state is in some doubt; see the notes after the results.", "structure": {"origin_choice": 2, "cell": {"a": 3.877, "c": 7.467}, "sites": [["Zr", "2c", 0.25, 0.25, 0.3528], ["Ti", "2a", 0.75, 0.25, 0], ["Ga", "2c", 0.25, 0.25, 0.7364]], "relaxed_in": "r²SCAN", "starting_structure": "a calculated one from the Alexandria database"}, "values": {"unscreened_plasma_energy_of_free_electrons_eV": 3.89, "least_unscreened_plasma_energy_over_polarisations_eV": 2.49, "polarisation_of_plasmon_and_onset": "across c", "lowest_plasmon_eV": 16.17, "interband_onset_eV": null, "reflectance_percent": {"450 nm": 47, "550 nm": 48, "633 nm": 50, "650 nm": 50}, "permittivity_at_633_nm": {"ε1": 1.4, "ε2": 16}, "dip_in_reflectance": {"wavelength_nm": 480, "reflectance_percent": 46}, "interband_ε2": {"0.5 eV": 25, "0.75 eV": 21, "1 eV": 31, "1.25 eV": 29, "1.5 eV": 24, "2 eV": 16, "3 eV": 15, "5 eV": 7.0}, "colour_CIELAB": {"L*": 75, "a*": 1, "b*": 1, "C*": 2}, "sunlight_absorbed_by_an_opaque_piece_percent": 46, "daylight_through_a_10_nm_film_percent": 29, "width_of_hyperbolic_range_eV": 0.0, "absorption_of_a_small_sphere_in_water_um2_per_um3": {"400 to 700 nm": 16, "700 to 1350 nm": 5.8}, "mean_interband_ε2_from_800_to_2500_nm": 27}, "ground_state": {"method": "r²SCAN", "program": "dft", "energy_above_hull_meV_per_atom": 0, "magnetic_order": "ferromagnetic", "kind_of_order_is_decided_in_this_method": false}, "notes_on_the_results": {"notes": ["The free electrons' plasma energy is 3.89 eV (4.4 across c and 2.5 along c). The plasmon is given for light polarised across c, where the crystal conducts best. That polarisation's ε₁ first rises through zero at 1.01 eV, but with an ε₂ of 24 that is too damped to count as a plasmon. The lowest zero that is sharp, or has little loss, is the plasmon at 16.17 eV.", "Up to 8 eV, the mean ε₂ of the transitions between bands has local peaks of 31 at 1.1 eV and 9.3 at 7.3 eV. For light polarised across c, the ε₂ of the transitions between bands is already over 1 at 0.3 eV, the lowest energy that is looked at, so no onset is given. A clear window, in which it stays under 1 just above the plasmon, is looked for only where the plasmon lies under 5 eV.", "At 633 nm, by axis, ε is 4.2 + 16i across c and −4.3 + 17i along c. Depending on the polarisation, it reflects 46% across c and 57% along c, a contrast of 10 points by the unrounded values.", "The absorption of a small sphere of it in water has no strong, clear peak between 0.5 and 5 eV, but rises to 63 μm² per μm³ by 5 eV. The sphere's plasmon needs ε₁ near −3.5 and a small ε₂.", "From 4.24 eV to 5.99 eV, ε₁ is negative for one polarisation and positive for another, and that is the widest of several such stretches. But to count as hyperbolic it has to be larger in size than ε₂ in both, and no such range is 0.05 eV wide. Within that stretch it comes nearest at 5.44 eV, where ε is −2.3 + 6.9i across c and 1.4 + 3.8i along c.", "The remaining notes are on the crystal's structure and ground state.", "The magnetic order is undecided, since the lowest states are too close to rank with confidence."]}, "run_times": {"this_property": ["r²SCAN single point with independent-particle optics (6 atoms, 1,024 k-points, 54 empty bands, spin-polarised): 13 min on 4 vCPUs (AMD EPYC)."]}}